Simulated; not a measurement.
{"formula": "AuIn", "space_group": "Cmcm", "property": "band gap", "method": {"name": "HSE06, without phonons or spin–orbit coupling", "program": "dft", "known_error": "In our tests HSE06 closed several narrow gaps, of up to 0.3 eV, and an optical one of 0.75 eV. A zero can also be false where the real crystal has a lower symmetry."}, "values": {"band_gap_eV": 0.0, "band_gap_with_spin_orbit_eV": null}, "measured": ["Measured on AuIn (phase not stated): band gap 0 eV (a metal, no gap)."], "structure": {"cell": {"a": 3.696, "b": 10.678, "c": 4.272}, "sites": [["Au", "4c", 0, 0.0911, 0.25], ["In", "4c", 0, 0.3535, 0.25]], "relaxed_in": "r²SCAN", "starting_structure": "a calculated one from the Open Quantum Materials Database"}, "ground_state": {"method": "r²SCAN", "program": "dft", "energy_above_hull_meV_per_atom": 7, "band_gap_eV": 0.0, "band_gap_with_spin_orbit_eV": 0.0, "magnetic_order": "none"}, "notes_on_the_results": {"notes": ["HSE06 with spin–orbit coupling wasn't run, since so plain a metal would have no gap with it either.", "The remaining notes are on the crystal's structure and ground state.", "The crystal lies 7 meV per atom above another structure of this formula, one from our own calculations in space group Cmcm too but with its atoms arranged differently."]}, "run_times": {"this_property": ["HSE06 single point with band energies (4 atoms, 300 k-points, bands at 5 k-points): 21 s on 16 vCPUs (AMD EPYC)."]}}